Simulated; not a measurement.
{"step": "Si–Si + H₂ → Si–H + H–Si", "site": "a vacancy of O", "place": "0.3 Å into the amorphous Si₄O₅N₂ from interface 1, Si(001) under Si₄O₅N₂", "stack": "Si₄O₅N₂ on Si(001)", "series": ["the reactions of one O vacancy (at O224, a vacancy of O) in a stack of Si₄O₅N₂ on Si(001), by the reagent", "the step Si–Si + H₂ → Si–H + H–Si, at the O vacancy of amorphous Si₄O₅N₂ in a stack of Si₄O₅N₂ on Si(001), by its depth at interface 1, Si(001) under Si₄O₅N₂"], "model": "The clean cell has 236 atoms and is 11.5 × 11.5 Å in the plane. It repeats 18 Å of Si and 11 Å of amorphous Si₄O₅N₂, with no vacuum. In the plane the Si has r²SCAN's lattice constant (a = 5.444 Å). The film is one small, fully bonded network of about 2.4 g/cm³, which stands in for the glass. The channel's atoms with one, two and three bonds to O or N number 4, 4 and 1 at interface 1, and 4, 5 and 3 at interface 2. The cell is one of 48 networks that were annealed by switching bonds under a model of springs, with six H atoms on chosen sorts of site. The learned potential PET-MAD relaxed the lowest, and r²SCAN chose among eight for a low energy, a clean gap, a small field in the channel and a usual density. The cell was aged until 47 anneals and pushes with PET-MAD proposed nothing that r²SCAN put 0.01 eV lower. r²SCAN then relaxed its atoms and its period. A real interface has many local structures, and this is only one.", "method": "Plane-wave PAW DFT in our DFT code, with waves that fade out about a cutoff of 510 eV and end at 561, the one k-point (¼, ¼, ¼) and 0.01 eV of Gaussian smearing. A model of springs sketched routes for this step, with its possible partners and the sides from which they meet. A learned potential followed those, and proposed 3 routes. The meta-GGA r²SCAN took a single point at each one's top, and relaxed the ends of each, with all atoms free in a fixed lattice. It ran a climbing-image nudged elastic band of five inner images on 2 of them, and the one with about the lowest top is given, with a preference for the named bonds and for low ends. The screened hybrid HSE06 then relaxed that route's ends and band again. The values in the double range-separated hybrid HISS are single points on HSE06's structures. The values in r²SCAN+rVV10 and the GGA RPBE are single points on r²SCAN's structures. The periodic images of each stage's fitted dipole are removed by this study's own model of layered dielectrics. Every functional's start, top and end were solved with a search for lower electronic states. This is one step at one site of one model, and another mechanism can be lower. The energies have no vibrations, tunnelling or temperature.", "known_errors": "Against 10 measured activation energies of H₂'s reaction with dangling bonds and of the H's loss, with zero-point terms, HSE06 was 0.35 eV off on average (16% of their size). That missed our marks, but beat predicting no change between like cases. The others' mean misses were: HISS 0.36 eV (17%), r²SCAN 0.39 eV (18%). At the Si and Ge of a channel, its barriers counted from H₂ in the gas were on average 0.33 eV too low (21%), and its energies to free an H atom 0.48 eV too high (18%). Some of the measured barriers count from H₂ dissolved in the oxide, which could move that first error by 0.1 eV (6%) either way. Those are all in Si, SiGe, SiC or SiO₂, and no other material's, passivant's or step's energy was checked. In 162 cases drawn at random, a wider search from another seed found a top over 0.1 eV lower in r²SCAN for 11, by up to 1.05 eV (65% of its barrier). In 124 cases, VASP's r²SCAN barrier on the same structures differed by 0.01 eV on average (0.9%). A site alone was relaxed once from the clean stack's structure, with no search for lower forms. ", "conventions": "The reaction energy is the end's less the start's. Each is this route's own local minimum, with the reactants or the products side by side, and their lowest form can lie well under it. Atoms keep their numbers in the clean stack, but for added ones and the site's own H, which follow those, and z runs across the layers. Each near atom is given in one periodic image, so a bond may cross the cell's edge. An IAO charge is an atom's charge in our DFT code's intrinsic atomic orbitals.", "bonds_in_HSE06": {"broken": ["Si110–Si169", "H237–H238"], "formed": ["Si110–H238", "Si169–H237"]}, "barrier_eV": {"HSE06": 1.44, "HISS": 1.5, "r²SCAN": 1.4, "r²SCAN+rVV10": 1.4, "RPBE": 1.48}, "reverse_barrier_eV": {"HSE06": 2.29, "HISS": 2.54, "r²SCAN": 2.22, "r²SCAN+rVV10": 2.18, "RPBE": 2.07}, "reaction_energy_eV": {"HSE06": -0.86, "HISS": -1.05, "r²SCAN": -0.82, "r²SCAN+rVV10": -0.78, "RPBE": -0.59}, "eV over the neutral site alone and H₂ in the gas": {"start": {"HSE06": 0.58, "HISS": 0.55, "r²SCAN": 0.57, "r²SCAN+rVV10": 0.47, "RPBE": 0.86}, "top": {"HSE06": 2.02, "HISS": 2.05, "r²SCAN": 1.96, "r²SCAN+rVV10": 1.88, "RPBE": 2.34}, "end": {"HSE06": -0.27, "HISS": -0.49, "r²SCAN": -0.25, "r²SCAN+rVV10": -0.31, "RPBE": 0.27}}, "agreement_of_the_functionals": {"spread_of_the_barrier": "0.10 eV, or 7% of HSE06's barrier", "all_give_the_reaction_energy_one_sign": true}, "paths": {"HSE06": {"distance_along_it_angstrom": [0.0, 0.8, 1.68, 2.55, 3.32, 4.19, 4.89], "uncorrected_energy_eV": [0.0, 0.17, 0.75, 1.44, 0.12, -0.69, -0.86], "lengths_angstrom": {"Si110–Si169": [2.55, 2.58, 2.64, 2.97, 3.28, 3.54, 3.5], "Si110–H238": [2.73, 2.54, 2.32, 1.99, 1.5, 1.46, 1.47], "Si169–H237": [2.86, 2.59, 2.19, 1.72, 1.48, 1.46, 1.46], "H237–H238": [0.75, 0.74, 0.75, 0.91, 1.46, 1.83, 2.08]}}, "r²SCAN": {"distance_along_it_angstrom": [0.0, 0.85, 1.79, 2.81, 4.03, 5.1, 6.29], "uncorrected_energy_eV": [0.0, 0.02, 0.0, 0.34, 1.4, -0.29, -0.82], "lengths_angstrom": {"Si110–Si169": [2.54, 2.55, 2.55, 2.62, 2.95, 3.42, 3.49], "Si110–H238": [2.77, 2.82, 2.7, 2.39, 1.98, 1.47, 1.48], "Si169–H237": [2.67, 2.89, 2.89, 2.51, 1.74, 1.47, 1.46], "H237–H238": [0.74, 0.74, 0.74, 0.75, 0.92, 1.61, 2.1]}}}, "hydrogen's_vibrations_in_r²SCAN": {"moving_atoms_with_all_others_held": ["H237", "H238"], "harmonic_modes_per_cm": {"start": ["100i", 283, 454, 540, 609, 4319], "top": ["856i", 332, 955, 1022, 1459, 2173], "end": [561, 672, 794, 1022, 2233, 2269], "H₂ in the gas": [4437]}, "zero_point_energy_to_add_eV": {"barrier": {"H": -0.016, "D": -0.012}, "top_over_H₂_in_the_gas": {"H": 0.09, "D": 0.07}, "reverse_barrier": {"H": -0.1, "D": -0.071}, "reaction_energy": {"H": 0.083, "D": 0.059}}}, "rates": {"about": "Estimates as (kT/h) exp(−barrier/kT), with any zero-point term above, and with no entropy or tunnelling. They are for atoms that already lie as at that end, so the supply of a reactant isn't in them. A barrier under 0.15 eV has none, nor has a path with no top between its ends, or an end that is held or that lies over a dip. The isotope ratio is from the harmonic partition functions of the modes above. An error of 0.1 eV is a factor of 18 at 125 °C, and of 6 at 400 °C.", "forward at 125 °C": {"log10_per_second": {"HSE06": -5.1, "HISS": -5.9, "r²SCAN": -4.6, "r²SCAN+rVV10": -4.6, "RPBE": -5.6}, "spread_in_decades": 1.3, "rate_over_that_with_D_for_every_moving_H": 2.2}, "forward at 400 °C": {"log10_per_second": {"HSE06": 2.5, "HISS": 2.0, "r²SCAN": 2.8, "r²SCAN+rVV10": 2.8, "RPBE": 2.2}, "spread_in_decades": 0.8, "rate_over_that_with_D_for_every_moving_H": 2.0}, "reverse at 125 °C": {"log10_per_second": {"HSE06": -14.8, "HISS": -18.0, "r²SCAN": -13.9, "r²SCAN+rVV10": -13.4, "RPBE": -12.0}, "spread_in_decades": 6.0, "rate_over_that_with_D_for_every_moving_H": 2.4}, "reverse at 400 °C": {"log10_per_second": {"HSE06": -3.2, "HISS": -5.1, "r²SCAN": -2.7, "r²SCAN+rVV10": -2.4, "RPBE": -1.6}, "spread_in_decades": 3.5, "rate_over_that_with_D_for_every_moving_H": 1.8}}, "electrons_in_HSE06": {"gap of Si, eV": 1.13, "start": {"iao_charges": {"H237": -0.01, "H238": 0.01, "Si169": 1.37, "Si110": -0.1}}, "top": {"iao_charges": {"H237": -0.02, "H238": 0.06, "Si169": 1.57, "Si110": -0.26}}, "end": {"iao_charges": {"H237": -0.19, "H238": -0.1, "Si169": 1.48, "Si110": 0.1}}}, "ends_in_HSE06": {"start": [{"atom": "H237", "bonds_angstrom": {"H238": 0.747}}, {"atom": "H238", "bonds_angstrom": {"H237": 0.747}}, {"atom": "Si169", "bonds_angstrom": {"O223": 1.652, "O206": 1.686, "N129": 1.828, "Si110": 2.547}, "bond_angles_degrees": [97.0, 97.3, 100.3, 112.9, 117.7, 131.7]}, {"atom": "Si110", "bonds_angstrom": {"Si101": 2.392, "Si102": 2.41, "Si169": 2.547, "Si109": 2.548}, "bond_angles_degrees": [99.0, 101.4, 103.1, 108.7, 120.0, 121.9]}], "end": [{"atom": "H237", "bonds_angstrom": {"Si169": 1.462}}, {"atom": "H238", "bonds_angstrom": {"Si110": 1.474}}, {"atom": "Si169", "bonds_angstrom": {"H237": 1.462, "O223": 1.65, "O206": 1.681, "N129": 1.76}, "bond_angles_degrees": [100.8, 102.0, 107.6, 111.0, 113.8, 120.9]}, {"atom": "Si110", "bonds_angstrom": {"H238": 1.474, "Si102": 2.358, "Si101": 2.369, "Si109": 2.386}, "bond_angles_degrees": [96.0, 108.4, 108.7, 108.8, 113.7, 120.9]}]}, "near_atoms_in_HSE06_angstrom": {"start": {"H238": [-0.87, 0.92, -0.66], "H237": [-0.55, 1.6, -0.67], "Si169": [1.0, 0.13, 1.23], "Si110": [0.91, -1.13, -0.98], "O206": [0.51, -1.09, 2.29], "N131": [-2.58, -0.49, 0.23], "Si101": [-0.86, -0.7, -2.53], "N129": [0.39, 1.78, 1.71], "O223": [2.6, 0.51, 1.19], "O231": [-1.3, -2.76, 1.25], "Si116": [-2.88, -1.02, -1.42], "Si165": [-2.99, 0.81, 1.23], "O203": [-1.98, 0.87, 2.54], "Si176": [-0.4, -2.47, 2.57], "O187": [-2.97, 2.11, 0.25], "Si118": [1.03, 3.34, 1.1], "Si171": [-0.85, 2.0, 2.91], "Si102": [2.88, -0.6, -2.25], "Si112": [0.93, 3.68, -1.22], "Si109": [0.9, -3.67, -1.08], "Si91": [-0.94, 1.33, -3.76], "Si103": [-1.01, 3.26, -2.41], "Si160": [3.61, 1.8, 1.28], "Si117": [-2.71, 3.39, -0.72], "N139": [2.74, 3.3, 1.38], "O222": [1.18, -4.43, 0.36], "O191": [0.48, -3.87, 2.76], "Si92": [-0.98, -2.59, -3.88], "O213": [-2.14, 4.52, 0.35], "Si95": [2.88, -2.38, -3.85]}, "top, those over 0.1 Å from the start": {"H238": [0.0, 0.0, 0.0], "H237": [-0.53, 0.59, 0.45], "Si169": [0.89, 0.33, 1.39], "Si110": [1.04, -1.31, -1.08], "O206": [0.44, -0.97, 2.3], "N129": [0.4, 1.96, 1.92], "O223": [2.47, 0.64, 1.11], "Si118": [1.03, 3.44, 1.17], "Si171": [-0.93, 2.13, 3.01], "Si102": [2.95, -0.67, -2.34], "Si109": [0.95, -3.76, -1.17], "O191": [0.52, -3.77, 2.73], "Si95": [2.93, -2.45, -3.91]}, "end, those over 0.1 Å from the start": {"H238": [1.17, -1.36, 0.1], "H237": [0.07, 0.4, 0.22], "Si169": [0.81, 0.49, 1.48], "Si110": [1.05, -1.56, -1.35], "O206": [0.45, -0.88, 2.38], "N129": [0.38, 2.09, 2.05], "O223": [2.43, 0.69, 1.2], "O231": [-1.26, -2.65, 1.26], "O203": [-2.01, 1.03, 2.56], "Si176": [-0.39, -2.32, 2.58], "Si118": [1.01, 3.5, 1.23], "Si171": [-0.99, 2.22, 3.06], "Si102": [2.99, -0.72, -2.38], "Si112": [0.93, 3.61, -1.14], "Si109": [0.96, -3.94, -1.27], "Si160": [3.54, 1.88, 1.3], "N139": [2.74, 3.42, 1.4], "O191": [0.55, -3.7, 2.71], "Si95": [2.96, -2.51, -3.94]}}, "other_routes_in_r²SCAN": ["Its top lies 0.05 eV over the given one's."], "run_times": ["r²SCAN relaxation in our DFT code (236 atoms): 60 s on 16 vCPUs (AMD EPYC).", "r²SCAN single point with a search for lower states in our DFT code, 5 runs (235 to 237 atoms): 89 to 199 s each on 16 vCPUs (AMD EPYC, Intel Xeon).", "sketches of the reaction's routes from a model of springs: 5 s on 2 vCPUs (AMD EPYC).", "searches for saddles and their ends with a learned potential, and not DFT (237 atoms): 35 s on one shared H100.", "r²SCAN single point in our DFT code, 3 runs (237 atoms): 30 to 55 s each on 16 vCPUs (AMD EPYC, Intel Xeon).", "r²SCAN relaxation of a reaction's end in our DFT code, 7 runs (235 to 237 atoms): 54 to 128 s each on 16 vCPUs (AMD EPYC, Intel Xeon).", "r²SCAN elastic band in our DFT code, 2 runs (237 atoms): 846 to 1,620 s each on 16 vCPUs (AMD EPYC, Intel Xeon).", "HSE06 relaxation in our DFT code (236 atoms): 245 s on 16 vCPUs (AMD EPYC).", "HSE06 single point with a search for lower states in our DFT code, 5 runs (235 to 237 atoms): 26 to 29 s each on one H200.", "HSE06 relaxation of a reaction's end in our DFT code, 3 runs (235 to 237 atoms): 12 to 17 s each on one H200.", "HSE06 elastic band in our DFT code (237 atoms): 3,513 s on 32 vCPUs (Intel Xeon).", "HISS single point with a search for lower states in our DFT code, 5 runs (235 to 237 atoms): 45 to 53 s each on one H200.", "RPBE single point with a search for lower states in our DFT code, 5 runs (235 to 237 atoms): 53 to 127 s each on 16 vCPUs (AMD EPYC, Intel Xeon).", "r²SCAN+rVV10 single point with a search for lower states in our DFT code, 5 runs (235 to 237 atoms): 73 to 316 s each on 16 vCPUs (AMD EPYC, Intel Xeon).", "r²SCAN displacements of hydrogen in our DFT code, 3 runs (237 atoms): 202 to 358 s each on 16 vCPUs (AMD EPYC, Intel Xeon)."]}